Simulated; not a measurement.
{"formula": "MgRhSi3", "space_group": "Imm2", "property": "Bader charges", "method": {"name": "r²SCAN, with Bader's analysis of the density", "program": "our DFT code", "known_error": "In our tests on over 100 crystals, our DFT code's and VASP's mean charges of an element differed by 0.01 e in the median, and by about 0.3 e at most, in perchlorates, where our DFT code's match a calculation with all the electrons."}, "notes": ["Sites are numbered by element in the order of the structure's list, and are given only where an element's atoms differ by 0.05 e or more.", "A Bader charge is not an oxidation state: in a salt it's usually smaller, and in an alloy it also counts how the atoms share the space.", "Our own script averages the atoms' charges, and gives any maximum of the density on a bond between two like atoms of a non-metal or metalloid to those atoms.", "Electrons between the atoms, as in an electride, count as an atom's unless the density has a maximum there."], "values": {"mean_charges_e": {"Mg": 1.63, "Rh": -1.76, "Si": 0.05}, "charges_of_unlike_sites_e": {"Si1": -0.4, "Si2": 0.15, "Si3": 0.38}, "mean_basin_volumes_Å3": {"Mg": 6.4, "Rh": 23.4, "Si": 16.3}}, "structure": {"cell": {"a": 3.596, "b": 4.042, "c": 10.801}, "sites": [["Mg", "2a", 0, 0, 0], ["Rh", "2a", 0, 0, 0.4061], ["Si", "2a", 0, 0, 0.627], ["Si", "2b", 0, 0.5, 0.2824], ["Si", "2b", 0, 0.5, 0.7638]], "relaxed_in": "r²SCAN", "starting_structure": "a calculated one from the Alexandria database"}, "ground_state": {"method": "r²SCAN", "program": "our DFT code", "energy_above_hull_meV_per_atom": 120, "magnetic_order": "none"}, "run_times": {"this_property": ["Our DFT code, r²SCAN single point with Bader charges (5 atoms, 1,125 k-points): 61 s on 4 vCPUs (Intel Xeon)."]}}